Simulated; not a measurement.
{"formula": "CdSiN2", "space_group": "Pna2_1", "property": "large polarons", "method": {"name": "r²SCAN, by Fröhlich's model and Feynman's solution of it, from the band masses, the Born charges and the vibrations at Γ", "program": "dft", "known_error": "In our tests on six simple semiconductors and halides, the electrons' coupling lay within 20% of the value that follows from measurements in five (listed by Devreese, arXiv:cond-mat/0004497) and was half of it in CuCl (whose measured phonon we took from memory), and holes, edges of d or f bands and compounds of Pb, Bi or Po weren't tested."}, "notes": ["Masses are in electron masses, at the polar phonons' energy from each band edge, and α is the Fröhlich coupling. The model leaves out short-range forces, which can trap a carrier whatever its α.", "Here k is in the reciprocal vectors of the cell that is given.", "The remaining notes are on the crystal's structure and ground state.", "The gap in r²SCAN is typically 20 to 30% too narrow, by our tests."], "caution": "The crystal's structure or ground state is in some doubt; see the notes after the results.", "values": {"electron_frohlich_coupling": 0.772, "electron_polaron_binding_meV": 60, "electron_polaron_mass_m_e": 0.38, "hole_frohlich_coupling": 1.52, "hole_polaron_binding_meV": 120, "hole_polaron_mass_m_e": 1.6, "mean_longitudinal_polar_phonon_meV": 77}, "structure": {"cell": {"a": 5.379, "b": 6.714, "c": 5.25}, "sites": [["Cd", "4a", 0.0756, 0.1241, 0], ["Si", "4a", 0.0628, 0.6248, 0.0036], ["N", "4a", 0.0375, 0.5801, 0.3303], ["N", "4a", 0.1244, 0.1696, 0.4274]], "relaxed_in": "r²SCAN", "starting_structure": "a calculated one from the Alexandria database"}, "ground_state": {"method": "r²SCAN", "program": "dft", "energy_above_hull_meV_per_atom": 17, "magnetic_order": "none"}, "notes_on_the_results": {"notes": ["ε∞ is 5.25 and ε₀ is 10.7, and 1/ε∞ − 1/ε₀, as a mean over directions, is 0.0970. The longitudinal polar modes that screen most lie between 30 and 125 meV. One mean stands for them only roughly.", "Electrons, at Γ: the conductivity mass is 0.33, and α uses ⟨√m⟩² = 0.33. Summed over the polar modes, α is 0.77, and with a mean phonon of 77 meV the length √(ħ/2mω) is 12.2 Å. The polaron is bound by 60.2 meV, and its mass is 0.38.", "Holes, at the zone-boundary point k = (0, 0.5, 0.5): the conductivity mass is 1.1, and α uses ⟨√m⟩² = 1.3, over 2 bands. Summed over the polar modes, α is 1.52, and with a mean phonon of 77 meV the length √(ħ/2mω) is 6.2 Å. The polaron is bound by 120 meV, and its mass is 1.6. With the band's anisotropy, the coupling is taken to add to the polaron's mass as α = 1.77 would in a round band. The bands' mixing, which is left out, would make the polaron heavier. By direction and band, the masses run from about 0.49 to 4.6 or more, so one mass stands for them only roughly.", "The remaining notes are on the crystal's structure and ground state.", "Learned potentials relaxed some other structures of this formula and put them higher, and DFT didn't calculate them, so one may still be lower."]}, "run_times": {"this_property": ["r²SCAN DFPT Γ-point phonons, permittivity and Born charges with their ground state (16 atoms, 72 k-points, further k-points of its own for the field's response): 54 s on 16 vCPUs (Intel Xeon).", "r²SCAN single point with band energies, 2 runs (16 atoms, 54 k-points, bands at 56 k-points): 27 to 28 s each on 4 vCPUs (AMD EPYC).", "Together these used 18 vCPU-minutes."]}}